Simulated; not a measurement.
{"series": "Reduction of W(V) with 1 × L, at a net charge of −1, to W(IV), with no proton", "what_changes": "the ligand L", "about": "These values are gathered from the members' own records, and the series may have further members that aren't given here. A pair of members is compared in the methods that have both. The methods disagree on it if two put it in opposite orders, each by more than any stated margin, and it's otherwise too close to tell if one is within that margin. Signs are counted likewise. A percentage is null where the mean size is within the margin. Agreement between methods doesn't show that they're right.", "quantities": [{"quantity": "standard potential against the hydrogen electrode, in V, with 12 outer waters", "methods_and_checks": ["Single points in def2-TZVPD and SMD water, with any CCSD(T) in a local approximation (DLPNO) and near its basis limit, on B3LYP-D4's structures and vibrations of the lowest forms that a learned potential proposed, at 25 °C. Any CCSD(T) has ωB97M-V's outer waters. All methods share their arrangements, which scatter by about 6 kJ/mol a solute, so small differences between members may be chance. Against 76 potentials that were measured, or follow from measured constants, ωB97M-V's values with 12 outer waters were 0.20 V off on average (34% of their mean size), with a mean error of +0.12. The other methods' average misses were: PBE0-D3(BJ) 0.19, r²SCAN-D4 0.31, CCSD(T) 0.08 (on 12). Between like-charged cases that differ only in the ion or the ligand, the 104 changes were off by 35% of their measured mean size, and 96% of the 83 of 0.2 V or more had the right sign. Within one oxidation state, the 46 changes were off by 14% of their measured mean size, and 100% of the 35 of 0.2 V or more had the right sign. The check of ωB97M-V, whose marks were 0.3 V, 50% and 85%, was passed."], "members": [{"member": "chloride", "note": "[WOCl(OH)₃(H₂O)]⁻ + e⁻ ⇌ [WCl(OH)₅]²⁻.", "ωB97M-V": -1.37, "PBE0-D3(BJ)": -1.32, "r²SCAN-D4": -1.5}, {"member": "fluoride", "note": "[WOF(OH)₃]⁻ + H₂O + e⁻ ⇌ [WF(OH)₅]²⁻.", "ωB97M-V": -1.28, "PBE0-D3(BJ)": -1.43, "r²SCAN-D4": -1.53}], "agreement": {"margin": 0.05, "all methods": {"on_each_member's_sign": {"agree": 2, "disagree": 0}, "on_each_pair's_order": {"agree": 0, "disagree": 1}}, "PBE0-D3(BJ) against ωB97M-V": {"on_each_member's_sign": {"agree": 2, "disagree": 0}, "on_each_pair's_order": {"agree": 0, "disagree": 1}, "mean_difference": -0.05, "mean_absolute_difference_as_percent_of_the_mean_size": 7.5, "mean_absolute_difference_in_changes_between_members_as_percent_of_their_mean_size": 222.2}, "r²SCAN-D4 against ωB97M-V": {"on_each_member's_sign": {"agree": 2, "disagree": 0}, "on_each_pair's_order": {"agree": 0, "disagree": 0, "too_close_to_tell": 1}, "mean_difference": -0.19, "mean_absolute_difference_as_percent_of_the_mean_size": 14.3, "mean_absolute_difference_in_changes_between_members_as_percent_of_their_mean_size": 133.3}}}, {"quantity": "standard potential against the hydrogen electrode, in V, with no outer waters", "methods_and_checks": ["Single points in def2-TZVPD and SMD water, with any CCSD(T) in a local approximation (DLPNO) and near its basis limit, on B3LYP-D4's structures and vibrations of the lowest forms that a learned potential proposed, at 25 °C. Each species' form was chosen by ωB97M-V, allowing for outer waters, and so needn't be its lowest without them, or in another method. Against 76 potentials that were measured, or follow from measured constants, ωB97M-V's values with no outer waters were 0.47 V off on average (83% of their mean size), with a mean error of +0.43. The other methods' average misses were: PBE0-D3(BJ) 0.36, r²SCAN-D4 0.27, LC-ωPBE-D3(BJ) 0.44, CCSD(T) 0.29 (on 12). Between like-charged cases that differ only in the ion or the ligand, the 104 changes were off by 29% of their measured mean size, and 99% of the 83 of 0.2 V or more had the right sign. Within one oxidation state, the 46 changes were off by 18% of their measured mean size, and 100% of the 35 of 0.2 V or more had the right sign. The check of ωB97M-V, whose marks were 0.3 V, 50% and 85%, was missed."], "members": [{"member": "chloride", "note": "[WOCl(OH)₃(H₂O)]⁻ + e⁻ ⇌ [WCl(OH)₅]²⁻.", "ωB97M-V": -1.39, "PBE0-D3(BJ)": -1.64, "r²SCAN-D4": -1.79, "LC-ωPBE-D3(BJ)": -1.48}, {"member": "fluoride", "note": "[WOF(OH)₃]⁻ + H₂O + e⁻ ⇌ [WF(OH)₅]²⁻.", "ωB97M-V": -1.77, "PBE0-D3(BJ)": -2.09, "r²SCAN-D4": -2.19, "LC-ωPBE-D3(BJ)": -1.9}], "agreement": {"margin": 0.05, "all methods": {"on_each_member's_sign": {"agree": 2, "disagree": 0}, "on_each_pair's_order": {"agree": 1, "disagree": 0}}, "PBE0-D3(BJ) against ωB97M-V": {"on_each_member's_sign": {"agree": 2, "disagree": 0}, "on_each_pair's_order": {"agree": 1, "disagree": 0}, "mean_difference": -0.285, "mean_absolute_difference_as_percent_of_the_mean_size": 18.0, "mean_absolute_difference_in_changes_between_members_as_percent_of_their_mean_size": 18.4}, "r²SCAN-D4 against ωB97M-V": {"on_each_member's_sign": {"agree": 2, "disagree": 0}, "on_each_pair's_order": {"agree": 1, "disagree": 0}, "mean_difference": -0.41, "mean_absolute_difference_as_percent_of_the_mean_size": 25.9, "mean_absolute_difference_in_changes_between_members_as_percent_of_their_mean_size": 5.3}, "LC-ωPBE-D3(BJ) against ωB97M-V": {"on_each_member's_sign": {"agree": 2, "disagree": 0}, "on_each_pair's_order": {"agree": 1, "disagree": 0}, "mean_difference": -0.11, "mean_absolute_difference_as_percent_of_the_mean_size": 7.0, "mean_absolute_difference_in_changes_between_members_as_percent_of_their_mean_size": 10.5}}}]}